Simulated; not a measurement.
{"material": "amorphous Hf₇₈Sc₂₂ oxide", "nominal_atomic_percent": {"Hf": 26.99, "O": 65.4, "Sc": 7.61}, "how_its_cells_were_made": "The learned potential PET-MAD-S 1.6 cooled 6 melts of about 103 atoms (starting temperature 4200 to 4500 K) at 91 to 300 K/ps, with its pressure corrected to DFT's, to 45% of their starting temperature, and then to 300 K in a few ps. VASP, in r²SCAN+rVV10 without spin, then relaxed each glass's atoms and volume at 0 K. Springs kept the hot anions from pairing. So fast a quench leaves more disorder than a real glass has, and the composition may really crystallise or unmix.", "cell": "Number 4 of 6. One cell's values scatter about the glass's.", "atoms_in_the_cell": {"Hf": 28, "O": 68, "Sc": 8}, "structure": {"method": "A learned potential's quench, last relaxed in r²SCAN+rVV10 by our DFT code.", "cubic_cell_side_angstrom": 10.865, "positions_angstrom": {"Hf": [[5.31, 7.8, 0.81], [8.05, 2.38, 9.6], [10.03, 10.44, 5.46], [6.92, 6.43, 3.53], [8.46, 7.53, 9.58], [4.62, 5.35, 5.86], [7.22, 2.7, 1.87], [2.95, 0.51, 10.0], [10.24, 10.76, 9.38], [1.29, 7.92, 9.2], [2.21, 7.98, 6.07], [10.26, 0.39, 2.34], [10.84, 2.87, 0.39], [3.73, 3.25, 0.91], [4.87, 8.41, 8.21], [0.71, 5.03, 5.8], [10.11, 2.44, 7.02], [0.98, 5.99, 0.73], [9.88, 7.55, 6.67], [1.74, 1.8, 4.02], [3.08, 6.15, 3.19], [9.07, 8.52, 1.7], [7.2, 10.26, 10.73], [4.91, 3.05, 7.93], [1.87, 8.9, 2.18], [4.83, 8.72, 4.77], [2.07, 4.17, 8.97], [7.29, 10.59, 7.16]], "O": [[3.26, 1.77, 8.32], [10.01, 0.37, 7.39], [0.73, 3.72, 7.41], [1.09, 3.76, 4.29], [5.49, 3.41, 6.01], [6.78, 8.47, 3.9], [2.8, 8.27, 8.07], [1.29, 10.23, 9.42], [3.94, 4.07, 9.84], [8.05, 10.33, 1.76], [4.86, 6.75, 4.09], [1.94, 2.46, 10.58], [0.87, 6.7, 7.26], [8.7, 6.86, 2.67], [5.45, 9.82, 0.78], [7.68, 5.74, 10.2], [10.18, 2.1, 9.2], [8.67, 9.13, 6.44], [3.28, 1.61, 5.34], [10.83, 9.38, 1.66], [5.83, 5.13, 7.85], [7.96, 0.49, 5.44], [7.93, 4.39, 2.85], [9.63, 3.86, 5.6], [6.07, 6.23, 1.72], [4.36, 1.44, 0.22], [2.01, 6.07, 9.66], [8.0, 0.41, 9.01], [9.1, 9.45, 10.47], [3.35, 2.08, 2.66], [3.64, 7.68, 1.83], [2.77, 10.39, 1.07], [10.25, 0.84, 0.38], [4.09, 4.41, 4.02], [7.13, 1.36, 0.32], [5.62, 3.76, 1.12], [10.23, 8.37, 8.62], [0.44, 8.96, 5.9], [3.29, 9.68, 5.98], [0.44, 2.19, 2.34], [9.32, 9.85, 3.69], [5.79, 1.19, 7.37], [10.19, 6.3, 5.18], [3.33, 4.43, 7.28], [4.45, 7.32, 6.5], [5.03, 10.35, 3.67], [2.65, 4.93, 1.48], [2.43, 6.05, 5.21], [9.86, 6.94, 0.27], [0.36, 4.47, 10.17], [1.16, 10.77, 3.42], [4.99, 7.12, 9.83], [5.71, 9.55, 6.54], [6.1, 1.6, 3.08], [2.81, 8.29, 4.05], [4.21, 10.2, 8.9], [6.75, 5.62, 5.35], [8.3, 3.04, 7.66], [8.84, 1.83, 2.93], [1.53, 7.97, 0.29], [0.0, 1.46, 5.24], [8.55, 6.46, 7.75], [1.23, 6.87, 2.58], [6.29, 3.19, 9.38], [8.72, 3.37, 0.38], [6.91, 8.91, 8.85], [10.52, 4.6, 1.75], [7.37, 8.14, 0.48]], "Sc": [[4.75, 2.57, 4.33], [4.42, 0.33, 1.94], [8.69, 5.4, 1.12], [9.89, 3.54, 3.54], [7.23, 10.6, 3.66], [5.8, 5.1, 9.97], [7.65, 4.83, 6.89], [3.98, 0.37, 6.93]]}}, "density": {"method": "The volume that VASP's r²SCAN+rVV10 gave after the learned potential's quench.", "known_error": "It was 4% from the measured density (root mean square) in 45 oxide glasses and dense films.", "g_per_cm3": 8.34}, "thermal_conductivity": {"method": "Calculated by the harmonic theory of Allen and Feldman, in r²SCAN+rVV10 without spin, by our plane-wave PAW DFT code. That relaxed the cell's atoms again at its volume, to 0.003 eV/Å, and found its force constants by perturbation theory, at 500 eV and Γ. They were interpolated to 4×4×4 wavevectors, with the long-ranged forces of the Born charges. A mode's diffusivity sums its couplings to the others by the heat flux, and we gave that sum's delta function a Gaussian's standard deviation of 1.1 meV, which is four spacings of the lower half of the modes. The modes have Bose–Einstein statistics, and the structure is frozen at every temperature. Anharmonicity, the long free paths of sound waves, any electrons' heat and a film's interfaces are left out.", "known_error": "It usually reads low, and it failed its check on films. For about 55 bulk oxide glasses at room temperature, it gave a median 0.8 of the measured value, and 0.65 to 1.1 for eight in ten. About a quarter of those were measured as diffusivities, which we multiplied by our own heat capacities. For 19 oxide and nitride films the median was 0.8 too, but that range was 0.5 to 1.6, and it predicted the changes between one laboratory's films no better than assuming none. In–Zn and In–Ga–Zn oxides read 0.45 to 0.75, and no oxide of Hf or Zr could be checked. Other temperatures are nearly unchecked, and the cold values can be much lower still, as Si₃N₄'s was at 100 K.", "at_300_k_w_per_m_k": 0.849, "along_x_y_and_z_at_300_k_w_per_m_k": [0.767, 0.911, 0.87], "by_temperature_w_per_m_k": {"100 K": 0.405, "150 K": 0.569, "200 K": 0.693, "250 K": 0.784, "300 K": 0.849, "400 K": 0.931, "500 K": 0.976, "600 K": 1.0}}, "dielectric_response": {"method": "Perturbation theory in r²SCAN+rVV10 by our DFT code, on a shifted 2×2×2 mesh, with the ions' part from the harmonic modes at Γ. One soft mode can dominate that part in a cell.", "known_error": "These weren't themselves checked against measurements. In 356 oxide cells both constants were a median 2% above those of a method in VASP, whose static constant erred by about 25% against measured oxides. That one was 1.6 to 1.8 times too high for five of nine films with much La or Zr, and only 0.4 to 0.6 of the four highest measured constants, those of Nb₂O₅, SrTa₂O₆, LaLuO₃ and a bismuth borate.", "electronic_dielectric_constant": 4.34, "static_dielectric_constant": 20.4, "mean_born_charges_e": {"Hf": 4.93, "O": -2.48, "Sc": 3.82}}, "notes_on_the_results": {"remarks": ["1 of the 6 melts showed Bragg peaks at first, and ended amorphous only when cooled again, faster."]}, "run_times": ["r²SCAN+rVV10 relaxation, perturbation theory with a field and Allen–Feldman sums in our DFT code (104 atoms): 928 s on 16 vCPUs (AMD EPYC)."]}